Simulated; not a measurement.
{"formula": "C12H10O2PbS2", "space_group": "P2_1/c", "property": "band gap under pressure", "method": {"name": "r²SCAN+rVV10, from cells of slightly less and more volume with the shape and atoms relaxed, at 0 K", "program": "dft", "known_error": "In our tests of r²SCAN on nine mostly stiff crystals without moments, the gap's dE/d ln V was on average 1.0 eV from the measured one and its dE/dP 7 meV per GPa, though a soft crystal's error per GPa can be many times that."}, "notes": ["Its molecules, chains or layers are only weakly bound to one another, so the modulus, and any slope per GPa, is rough.", "The slopes leave out spin–orbit coupling, which can change them.", "The remaining notes are on the crystal's structure and ground state.", "Without spin–orbit coupling, the gap in r²SCAN+rVV10 of a compound of Pb, Bi or Po can be far wider than the real one, as it is in PbTe and Bi₂Te₃.", "With spin–orbit coupling a gap in r²SCAN+rVV10 is usually too narrow, so it needn't be nearer the real one than the gap without."], "caution": "Some of these results are doubtful; see the notes after them.", "values": {"gap_slope_with_pressure_meV_per_GPa": -16.6, "gap_slope_with_log_volume_eV": 0.39, "least_direct_gap_slope_with_log_volume_eV": -2.18, "hydrostatic_bulk_modulus_GPa": 23.5}, "structure": {"cell": {"a": 14.987, "b": 5.11, "c": 7.554, "beta": 97.71}, "sites": [["Pb", "2a", 0, 0, 0], ["H", "4e", 0.1932, 0.1408, 0.7084], ["H", "4e", 0.2325, 0.6422, 0.5048], ["H", "4e", 0.3529, 0.1419, 0.6652], ["H", "4e", 0.3927, 0.6445, 0.4637], ["H", "4e", 0.491, 0.335, 0.7531], ["C", "4e", 0.2007, -0.0009, 0.3576], ["C", "4e", 0.2364, 0.2985, 0.7645], ["C", "4e", 0.2581, 0.7008, 0.9295], ["C", "4e", 0.3267, 0.2975, 0.741], ["C", "4e", 0.3485, 0.7001, 0.9072], ["C", "4e", 0.3828, 0.0013, 0.3126], ["O", "4e", 0.4719, -0.0083, 0.2892], ["S", "4e", 0.0853, 0.502, 0.8846]], "relaxed_in": "r²SCAN+rVV10", "starting_structure": "a measured one from the Crystallography Open Database"}, "ground_state": {"method": "r²SCAN+rVV10", "program": "dft", "energy_above_hull_meV_per_atom": 184, "band_gap_eV": 1.37, "band_gap_with_spin_orbit_eV": 1.11, "magnetic_order": "none"}, "notes_on_the_results": {"notes": ["With 2% less and more volume (steps of 0.02 in ln V), and the shape and atoms relaxed, the pressure changes by +0.50 and −0.44 GPa, which is a bulk modulus of 23.5 GPa. Each 1% of volume changes a by 0.24%, b by 0.03% and c by 0.68%, and the angles too.", "The r²SCAN+rVV10 gap changes by −8 meV when squeezed and by +7 meV when stretched, so dE/d ln V is 0.39 eV and dE/dP is −16.6 meV per GPa.", "The least direct gap changes by +42 meV when squeezed and by −45 meV when stretched, so its dE/d ln V is −2.18 eV and its dE/dP is 93.0 meV per GPa.", "A slope of under 1 eV in the volume is within the method's error, so even its sign is unsure.", "The remaining notes are on the crystal's structure and ground state.", "The crystal's relaxation moved far from the starting structure."]}, "run_times": {"this_property": ["r²SCAN+rVV10 relaxation in a fixed cell, 7 runs (54 atoms, 64 k-points): from 20 s (2 steps) to 55 s (7 steps) on 16 vCPUs (AMD EPYC), summing to 4.5 min.", "r²SCAN+rVV10 single point with band energies, 3 runs (54 atoms, 18 k-points, bands at 35 k-points): 12 to 18 s each on 16 vCPUs (AMD EPYC), summing to 42 s.", "Together these used 83 vCPU-minutes."]}}